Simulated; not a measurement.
{"series": "C on In's site in InP, at each charge, as a scatterer of heat", "what_changes": "the charge", "about": "These values are gathered from the members' own records, and the series may have further members that aren't given here. A pair of members is compared in the methods that have both. The methods disagree on it if two put it in opposite orders, each by more than any stated margin, and it's otherwise too close to tell if one is within that margin. Signs are counted likewise. A percentage is null where the mean size is within the margin. Agreement between methods doesn't show that they're right.", "quantities": [{"quantity": "the thermal resistivity that 1e20 defects per cm³ add at 300 K, in m K/kW", "methods_and_checks": ["Each value is from VASP's force constants in that method, our T-matrix for one defect, and phono3py's Boltzmann equation, with our own sum over the three lowest branches. HSE06 and PBEsol take part of their force constants from r²SCAN, so the three aren't independent. Scattering by free carriers is left out, and for dopants that give them the measured added resistivity is typically four times r²SCAN's. For other impurities r²SCAN's is typically off by a factor of 1.6, either way. Both missed our pass mark of 1.5. Defects nearly always lower the conductivity, so the tally of signs says little here."], "members": [{"member": "a charge of +1", "r²SCAN": 24.0, "HSE06": 22.2, "PBEsol": 25.3}, {"member": "a charge of 0", "note": "In r²SCAN the guest has moved 0.7 Å off the site of the In that it replaces, so it isn't a plain substitution.", "r²SCAN": 29.9, "HSE06": 28.2, "PBEsol": 31.7}, {"member": "a charge of −1", "note": "It's rough in every method, for a reason that its own record gives. In r²SCAN the guest has moved 0.9 Å off the site of the In that it replaces, so it isn't a plain substitution.", "r²SCAN": 34.8, "HSE06": 32.3, "PBEsol": 39.9}], "agreement": {"all methods": {"on_each_member's_sign": {"agree": 3, "disagree": 0}, "on_each_pair's_order": {"agree": 3, "disagree": 0}}, "HSE06 against r²SCAN": {"on_each_member's_sign": {"agree": 3, "disagree": 0}, "on_each_pair's_order": {"agree": 3, "disagree": 0}, "mean_difference": -2.0, "mean_absolute_difference_as_percent_of_the_mean_size": 6.8, "mean_absolute_difference_in_changes_between_members_as_percent_of_their_mean_size": 7.4}, "PBEsol against r²SCAN": {"on_each_member's_sign": {"agree": 3, "disagree": 0}, "on_each_pair's_order": {"agree": 3, "disagree": 0}, "mean_difference": 2.73, "mean_absolute_difference_as_percent_of_the_mean_size": 9.2, "mean_absolute_difference_in_changes_between_members_as_percent_of_their_mean_size": 35.2}}}, {"quantity": "the fall in the conductivity, as a mean over directions, at 300 K with 1e20 defects per cm³, in per cent", "methods_and_checks": ["Each value is from VASP's force constants in that method, our T-matrix for one defect, and phono3py's Boltzmann equation, with our own sum over the three lowest branches. HSE06 and PBEsol take part of their force constants from r²SCAN, so the three aren't independent. Scattering by free carriers is left out, and for dopants that give them the measured added resistivity is typically four times r²SCAN's. For other impurities r²SCAN's is typically off by a factor of 1.6, either way. Both missed our pass mark of 1.5. Defects nearly always lower the conductivity, so the tally of signs says little here."], "members": [{"member": "a charge of +1", "r²SCAN": 60.4, "HSE06": 60.9, "PBEsol": 57.1}, {"member": "a charge of 0", "note": "In r²SCAN the guest has moved 0.7 Å off the site of the In that it replaces, so it isn't a plain substitution.", "r²SCAN": 65.5, "HSE06": 66.4, "PBEsol": 62.4}, {"member": "a charge of −1", "note": "It's rough in every method, for a reason that its own record gives. In r²SCAN the guest has moved 0.9 Å off the site of the In that it replaces, so it isn't a plain substitution.", "r²SCAN": 68.8, "HSE06": 69.4, "PBEsol": 67.7}], "agreement": {"margin": 1.0, "all methods": {"on_each_member's_sign": {"agree": 3, "disagree": 0}, "on_each_pair's_order": {"agree": 3, "disagree": 0}}, "HSE06 against r²SCAN": {"on_each_member's_sign": {"agree": 3, "disagree": 0}, "on_each_pair's_order": {"agree": 3, "disagree": 0}, "mean_difference": 0.667, "mean_absolute_difference_as_percent_of_the_mean_size": 1.0, "mean_absolute_difference_in_changes_between_members_as_percent_of_their_mean_size": 4.8}, "PBEsol against r²SCAN": {"on_each_member's_sign": {"agree": 3, "disagree": 0}, "on_each_pair's_order": {"agree": 3, "disagree": 0}, "mean_difference": -2.5, "mean_absolute_difference_as_percent_of_the_mean_size": 3.9, "mean_absolute_difference_in_changes_between_members_as_percent_of_their_mean_size": 26.2}}}, {"quantity": "the guest's mean stiffness against being moved alone, as a change in per cent from that of the atom that it replaces", "methods_and_checks": ["Each value is from VASP's force constants in that method, our T-matrix for one defect, and phono3py's Boltzmann equation, with our own sum over the three lowest branches. HSE06 and PBEsol take part of their force constants from r²SCAN, so the three aren't independent. Scattering by free carriers is left out, and for dopants that give them the measured added resistivity is typically four times r²SCAN's. For other impurities r²SCAN's is typically off by a factor of 1.6, either way. Both missed our pass mark of 1.5."], "members": [{"member": "a charge of +1", "r²SCAN": 16.0, "HSE06": 30.0, "PBEsol": 21.0}, {"member": "a charge of 0", "note": "In r²SCAN the guest has moved 0.7 Å off the site of the In that it replaces, so it isn't a plain substitution.", "r²SCAN": 41.0, "HSE06": 46.0, "PBEsol": 46.0}, {"member": "a charge of −1", "note": "It's rough in every method, for a reason that its own record gives. In r²SCAN the guest has moved 0.9 Å off the site of the In that it replaces, so it isn't a plain substitution.", "r²SCAN": 60.0, "HSE06": 66.0, "PBEsol": 65.0}], "agreement": {"margin": 2.0, "all methods": {"on_each_member's_sign": {"agree": 3, "disagree": 0}, "on_each_pair's_order": {"agree": 3, "disagree": 0}}, "HSE06 against r²SCAN": {"on_each_member's_sign": {"agree": 3, "disagree": 0}, "on_each_pair's_order": {"agree": 3, "disagree": 0}, "mean_difference": 8.33, "mean_absolute_difference_as_percent_of_the_mean_size": 21.4, "mean_absolute_difference_in_changes_between_members_as_percent_of_their_mean_size": 20.5}, "PBEsol against r²SCAN": {"on_each_member's_sign": {"agree": 3, "disagree": 0}, "on_each_pair's_order": {"agree": 3, "disagree": 0}, "mean_difference": 5.0, "mean_absolute_difference_as_percent_of_the_mean_size": 12.8, "mean_absolute_difference_in_changes_between_members_as_percent_of_their_mean_size": 0.0}}}]}